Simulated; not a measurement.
{"formula": "BaSi2O5", "space_group": "Pnma", "property": "refractive index and optical absorption", "method": {"name": "r²SCAN by independent particles, moved to HSE06's gap, without excitons, local fields, phonons or spin–orbit coupling", "program": "dft", "known_error": "In our tests on 54 crystals with direct gaps over 1.2 eV, it missed the refractive index measured below the gap by 3% on average, while Abbe numbers were about a quarter too high, and absorption near the edge was often only half the measured."}, "notes": ["The onsets share the error of HSE06's gap. In our tests on 19 crystals other than halides to which it gave over 6 eV, HSE06 missed the measured gap, mostly an edge of absorption, by 0.65 eV on average, and was usually too narrow.", "The remaining notes are on the crystal's structure and ground state.", "A crystal with this formula and space group has been made, but this one began from another, predicted structure, and needn't have the same arrangement of atoms.", "The gap in r²SCAN is typically 20 to 30% too narrow, by our tests."], "caution": "The crystal's structure or ground state is in some doubt; see the notes after the results.", "values": {"refractive_index_at_long_wavelengths": 1.6, "electronic_permittivity": 2.54, "refractive_index_at_589_nm": 1.61, "refractive_index_at_589_nm_by_polarisation": {"along a": 1.6, "along b": 1.61, "along c": 1.62}, "birefringence_at_long_wavelengths": 0.02, "birefringence_at_589_nm": 0.021, "abbe_number": 67, "onset_of_direct_absorption_at_1_per_μm_eV": 7.06, "onset_above_band_gap_eV": 0.48, "onset_of_direct_absorption_at_10_per_μm_eV": 7.95, "direct_absorption_at_589_nm_per_μm": 0, "efficiency_of_an_ideal_solar_cell_0.5_μm_thick_by_direct_absorption_percent": 0.0}, "measured": ["Measured: refractive index 1.617 (sanbornite (β, orthorhombic), at 589 nm, single value for biaxial crystal)."], "structure": {"cell": {"a": 5.115, "b": 7.469, "c": 13.249}, "sites": [["Ba", "4c", 0.1933, 0.25, 0.038], ["Si", "8d", 0.1892, 0.0391, 0.3019], ["O", "4c", 0.1532, 0.25, 0.2696], ["O", "8d", 0.1041, 0.0425, 0.7187], ["O", "8d", 0.2186, 0.5205, 0.9154]], "relaxed_in": "r²SCAN", "starting_structure": "a calculated one from the Alexandria database"}, "ground_state": {"method": "r²SCAN", "program": "dft", "energy_above_hull_meV_per_atom": 94, "magnetic_order": "none"}, "notes_on_the_results": {"notes": ["Every transition is moved up by 1.05 eV, which makes the least direct gap 6.63 eV, as in HSE06. The band gap in HSE06 is 6.58 eV, and without phonons nothing is absorbed between the two.", "The transition across r²SCAN's least direct gap, at Γ, is forbidden or nearly so: its Kane energy 2|p|²/m is under 0.01 eV. The first transition at that point whose mean Kane energy is 1 eV or more lies 0.41 eV higher.", "Direct absorption that is under 1 per μm, but can still matter in a thick piece, begins at the least direct gap of 6.63 eV.", "Some polarisation reaches 1 per μm at 6.89 eV, and at 7.58 eV all of them do, a spread of 0.69 eV. By axis, it is first reached at 6.89 eV along a, 7.05 eV along b and 7.58 eV along c.", "Up to 14 eV, the mean ε₂, smoothed, has peaks of 3.1 at 9.4 eV, 2.5 at 10.9 eV and 2.4 at 11.8 eV.", "The remaining notes are on the crystal's structure and ground state.", "The crystal lies 94 meV per atom above another structure of this formula, a measured one (COD 9000082) in space group Pnma too but with its atoms arranged differently."]}, "run_times": {"this_property": ["HSE06 single point with band energies (32 atoms, 18 k-points, bands at 8 k-points): 44 s on 16 vCPUs (AMD EPYC).", "r²SCAN single point with independent-particle optics, 2 runs (32 atoms, 36 k-points): 32 s (1 k-point for the optics, 90 empty bands) and 17 min (132 empty bands) on 4 vCPUs (AMD EPYC).", "Together these used 83 vCPU-minutes."]}}